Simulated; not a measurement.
{"formula": "MnNbVO6", "space_group": "P2_1/m", "property": "refractive index and optical absorption", "method": {"name": "r²SCAN+U by independent particles, moved to HSE06's gap, without excitons, local fields, phonons or spin–orbit coupling", "program": "dft", "known_error": "We have no test on magnets, and in our tests on 54 other crystals with direct gaps over 1.2 eV, it missed the refractive index measured below the gap by 3% on average."}, "notes": ["In a magnet one shift for all transitions is crude, and those within an ion's own shell, which colour many such crystals, are missing.", "The onsets share the error of HSE06's gap. In our tests on 44 magnetic insulators of 3d metals, HSE06 missed the measured gap, mostly an edge of absorption, by 0.7 eV on average, and was usually too wide.", "The remaining notes are on the crystal's structure and ground state.", "In our tests on oxides of divalent Mn or Ni, the gap in r²SCAN with a U was mostly too narrow, by up to 1.8 eV.", "r²SCAN+U can choose the wrong magnetic order, or give one to a crystal that really has none."], "values": {"refractive_index_at_long_wavelengths": 2.29, "electronic_permittivity": 5.24, "refractive_index_at_589_nm": 2.44, "refractive_index_at_589_nm_by_polarisation": {"along a": 2.35, "along b": 2.36, "perpendicular to the ab plane": 2.62}, "birefringence_at_long_wavelengths": 0.212, "birefringence_at_589_nm": 0.266, "abbe_number": null, "onset_of_direct_absorption_at_1_per_μm_eV": 2.46, "onset_above_band_gap_eV": 0.01, "onset_of_direct_absorption_at_10_per_μm_eV": 3.25, "direct_absorption_at_589_nm_per_μm": 0, "efficiency_of_an_ideal_solar_cell_0.5_μm_thick_by_direct_absorption_percent": 12.8}, "structure": {"cell": {"a": 6.78, "b": 3.644, "c": 9.213, "beta": 108.17}, "sites": [["Mn", "2e", 0.2303, 0.25, 0.2445], ["Nb", "2e", 0.777, 0.25, 0.4264], ["V", "2e", 0.696, 0.25, 0.0574], ["O", "2e", 0.1216, 0.25, 0.5606], ["O", "2e", 0.3828, 0.25, 0.9485], ["O", "2e", 0.5396, 0.25, 0.267], ["O", "2e", 0.7114, 0.25, 0.6043], ["O", "2e", 0.7986, 0.25, 0.9161], ["O", "2e", 0.9084, 0.25, 0.2186]], "relaxed_in": "r²SCAN+U (U = 1.7 eV on Mn and 1 eV on V)", "starting_structure": "a calculated one from the Open Quantum Materials Database"}, "ground_state": {"method": "r²SCAN+U", "program": "dft", "energy_above_hull_meV_per_atom": 38, "magnetic_order": "antiferromagnetic"}, "notes_on_the_results": {"notes": ["Every transition is moved up by 0.94 eV, which makes the least direct gap 2.46 eV, as in HSE06. That is also its band gap, to within 0.02 eV.", "The transition across r²SCAN+U's least direct gap is weak: its Kane energy 2|p|²/m is 0.03 eV, as a mean over polarisations. That is summed over the 2 transitions within about 0.03 eV of the lowest. The first transition at that point whose mean Kane energy is 1 eV or more lies 2.70 eV higher.", "Some polarisation reaches 1 per μm at 2.46 eV, and at 2.65 eV all of them do, a spread of 0.19 eV. The first polarisation lies at 14° from c and the last perpendicular to the bc plane, 76° apart.", "Up to 9 eV, the mean ε₂, smoothed by 0.1 eV, has peaks of 2.9 at 3.5 eV, 4.7 at 5.3 eV and 5.9 at 7.3 eV.", "The mean index rises by 0.0418 from 656 to 486 nm, for an Abbe number of 34.6, which doesn't count, since the crystal absorbs at or near those wavelengths.", "Sunlight (AM1.5G) offers 6.9 mA/cm² above the band gap of 2.45 eV, of which a film 500 nm thick on a mirror, with no reflection at its front, absorbs 6.5. With only the radiative loss of a perfect absorber with that gap, a film's efficiency would be 12.8%."]}, "run_times": {"this_property": ["HSE06 single point with band energies (36 atoms, 18 k-points, bands at 11 k-points, spin-polarised): 57 s on 16 vCPUs (AMD EPYC).", "r²SCAN+U single point with independent-particle optics (36 atoms, 108 k-points, 54-point k-mesh for the optics, 312 bands, k·p interpolation between the k-points, spin-polarised): 3.1 min on 16 vCPUs (Intel Xeon).", "r²SCAN+U single point with independent-particle optics (36 atoms, 108 k-points, 1 k-point for the optics, 109 empty bands, spin-polarised): 2.0 min on 16 vCPUs (Intel Xeon).", "Together these used 98 vCPU-minutes."]}}